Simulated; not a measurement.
{"formula": "CdPo", "space_group": "F-43m", "property": "Seebeck coefficient against doping and temperature", "of": {"carriers": "holes"}, "method": {"name": "Boltzmann equation at a constant relaxation time, on r²SCAN's bands with spin–orbit coupling and without rVV10", "program": "The DFT code and BoltzTraP2 26.3.1", "known_error": "In our tests on six undoped semimetals at 300 K, it had the wrong sign in four, and missed the measured coefficients by 9 to 177 μV/K. In later tests with the DFT code on ScAs and WSi₂, whose bands overlap by over 1 eV, it had the right signs, and missed their small coefficients by up to 7 μV/K. In our tests on 18 doped crystals with gaps under 1 eV in r²SCAN, it missed 76 measured coefficients by 24 μV/K in the median, and nine in ten by under 100."}, "notes": ["BoltzTraP2 interpolated the bands from 75 k-points that symmetry leaves distinct, and misses further points near the edges by about 1 meV.", "The undoped values hang on the gap, and the coefficient above all on the assumption that electrons and holes have the same relaxation time.", "Each mass is that of one parabolic band with as many holes and the same conductivity or Seebeck coefficient. Those are of the holes alone, and count the undoped crystal's own among them.", "While one sign of carrier conducts, the coefficient depends on how the relaxation time changes with energy, and not on its length. The second set of values has scattering in proportion to the density of states, which in doped crystals missed measurements by more, nearly always falling short, and sometimes had the wrong sign.", "The highest power factor is sought among the dopings of 10¹⁷ to 10²¹ per cm³ that give the coefficient the carriers' own sign, and leave the Fermi level within 0.5 eV of the gap.", "Doping only moves the Fermi level in the static crystal's bands, which is crude at 10²¹ per cm³. Phonon drag and polarons are left out, and whether the crystal can be so doped or so heated isn't calculated.", "The remaining notes are on the crystal's structure and ground state.", "Nearly all the compounds of Po from which the hull is built are copies of like elements' compounds, so a missing competing phase is likelier than usual."], "caution": "Some of these results are doubtful; see the notes after them.", "values": {"net_doping_per_cm3": [1e+18, 1e+19, 1e+20, 1e+21], "seebeck_coefficient_microvolt_per_K": {"300 K": [-30, 134, 85, 24], "600 K": [-40, 38, 140, 47], "900 K": [-39, 1, 158, 71]}, "seebeck_coefficient_with_scattering_by_density_of_states_microvolt_per_K": {"300 K": [-104, -110, 48, 8], "600 K": [-90, -104, 8, 17], "900 K": [-81, -89, -54, 25]}, "conductivity_over_relaxation_time_1e18_per_ohm_m_s": {"300 K": [0.6, 0.74, 5.3, 42], "600 K": [1.7, 1.6, 5.2, 42], "900 K": [3.1, 2.9, 5.4, 41]}, "undoped_seebeck_coefficient_microvolt_per_K": {"300 K": -54, "600 K": -48, "900 K": -43}, "undoped_seebeck_coefficient_with_scattering_by_density_of_states_microvolt_per_K": {"300 K": -97, "600 K": -88, "900 K": -80}, "undoped_conductivity_over_relaxation_time_1e18_per_ohm_m_s": {"300 K": 0.64, "600 K": 1.7, "900 K": 3.1}, "undoped_carriers_of_each_sign_per_cm3": {"300 K": 2.2e+18, "600 K": 7e+18, "900 K": 1.4e+19}, "fermi_level_below_the_valence_band_top_eV": {"300 K": [-0.04, 0.0, 0.12, 0.49], "600 K": [-0.08, -0.04, 0.1, 0.48], "900 K": [-0.11, -0.09, 0.07, 0.47]}, "conductivity_mass_in_electron_masses": {"300 K": [0.51, 0.51, 0.54, 0.67], "600 K": [0.53, 0.53, 0.55, 0.67], "900 K": [0.56, 0.56, 0.57, 0.68]}, "seebeck_mass_in_electron_masses": {"300 K": [0.62, 0.62, 0.64, 0.79], "600 K": [0.64, 0.64, 0.65, 0.79], "900 K": [0.66, 0.66, 0.67, 0.81]}, "highest_power_factor_over_relaxation_time_1e10_W_per_m_K2_s": {"300 K": 3.9, "600 K": 11, "900 K": 21}, "doping_at_that_power_factor_per_cm3": {"300 K": 6e+19, "600 K": 2e+20, "900 K": 4e+20}, "seebeck_coefficient_at_that_power_factor_microvolt_per_K": {"300 K": 110, "600 K": 110, "900 K": 102}, "gap_of_these_bands_eV": 0.0}, "structure": {"cell": {"a": 6.706}, "sites": [["Cd", "4a", 0, 0, 0], ["Po", "4c", 0.25, 0.25, 0.25]], "relaxed_in": "r²SCAN+rVV10", "starting_structure": "a measured one from the Crystallography Open Database"}, "ground_state": {"method": "r²SCAN+rVV10", "program": "dft", "energy_above_hull_meV_per_atom": 0, "magnetic_order": "none"}, "notes_on_the_results": {"notes": ["The undoped crystal's own electrons and holes change the coefficient by 10 μV/K or more up to 10¹⁹ per cm³ at 300 K, up to 10¹⁹ at 600 K and up to 10²⁰ at 900 K, and the second set's often at heavier doping and lower temperature too. Those values, of which some even have their sign reversed, hang on the gap, and on giving electrons and holes the same relaxation time. r²SCAN can close a real gap. HSE06 gives these bands no gap.", "The bands have next to no gap or overlap, against a gap or overlap of under 0.05 eV without spin–orbit coupling. A narrow gap or an overlap can change much with the method, and these results with it.", "Within 0.3 eV of their top, the valence bands have maxima at Γ (one valley).", "If the real crystal has a gap, even HSE06 may leave it too narrow or closed, since the structure was relaxed without one, which can move the bonds that set it.", "The remaining notes are on the crystal's structure and ground state.", "The ground state's bands, in r²SCAN+rVV10, touch or overlap only slightly, and that functional can close a real gap."]}, "run_times": {"this_property": ["r²SCAN single point, 2 runs (2 atoms): 2 s (5×5×5 k-mesh) and 10 s (14×14×14 k-mesh) on 4 vCPUs (Intel Xeon).", "r²SCAN single point with band energies, 3 runs (2 atoms, 9×9×9 k-mesh): from 5 s (bands at 2 k-points) to 11 s (bands at 332 k-points) on 4 vCPUs (Intel Xeon), summing to 23 s.", "r²SCAN+SOC single point with band energies, 4 runs (2 atoms, 9×9×9 k-mesh): from 18 s (bands at 29 k-points) to 31 s (bands at 16 k-points) on 4 vCPUs (Intel Xeon), summing to 1.8 min.", "BoltzTraP2, band interpolation and Boltzmann transport (2 atoms, 6 bands, 75 irreducible k-points): 11 s on 4 vCPUs (AMD EPYC).", "BoltzTraP2, band interpolation and search for valleys (2 atoms, 6 bands, 75 irreducible k-points): 15 s on 4 vCPUs (AMD EPYC).", "Together these used 11 vCPU-minutes."]}}